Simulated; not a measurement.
{"formula": "YBiFe2O6", "space_group": "R3", "property": "phonon spectrum", "method": {"name": "harmonic phonons by finite displacements in r²SCAN+U", "program": "The DFT code for the forces and phonopy 4.13 for the interpolation, with our own scripts for the force constants and sums", "known_error": "In our tests of r²SCAN on magnetic insulators, mostly with a U, the highest optical frequency at Γ, without any longitudinal shift, was typically 1% from the measured one and at worst 35% (17 crystals), and the entropy, which lacks the spins' part, up to 22% too low (4)."}, "notes": ["The force constants are from frozen waves at 4 distinct wavevectors, on a superlattice that is at least 11 Å across.", "The LO–TO splitting is from Born charges and ε∞ found by perturbation theory with PBEsol+U, on the crystal as relaxed in PBEsol+U, with a U of 3.5 eV on Fe, so the longitudinal modes and the highest frequency are less sure than the rest.", "The optical frequencies at Γ are without the shift of the longitudinal modes.", "The sums over the modes are given whether or not the crystal survives to each temperature, and leave out anharmonicity, thermal expansion and the spins' part.", "The forces are those of its calculated ferrimagnetic order at 0 K.", "An instability between the calculated wavevectors could be missed, as could a weak one to a uniform strain.", "The Debye temperature is that of a Debye spectrum with the same mean frequency, and can lie far from the usual one, which rests on the sound waves.", "The dispersion's lines are in the reciprocal axes of the conventional cell, and run from Γ up to the wave that doubles the primitive cell. A point with * is interpolated, which is least sure for the lowest branches, and can make a real mode imaginary. At ζ = 0 the longitudinal modes have their shift for that direction.", "Wavevectors q are in the reciprocal axes of the conventional cell.", "The vibrations are calculated without spin–orbit coupling, which can shift them with such heavy atoms.", "The remaining notes are on the crystal's structure and ground state.", "In our tests on oxides, the gap in r²SCAN with a U missed measured ones by 0.5 eV on average, and was about as often too wide as too narrow.", "With spin–orbit coupling a gap in r²SCAN+U is usually too narrow, so it needn't be nearer the real one than the gap without.", "r²SCAN+U can choose the wrong magnetic order, or give one to a crystal that really has none."], "values": {"has_imaginary_modes": false, "highest_frequency_cm-1": 661, "optical_frequencies_at_gamma_cm-1": [117, 117, 127, 190, 197, 197, 244, 244, 275, 275, 275, 287, 287, 302, 313, 322, 322, 353, 413, 413, 442, 442, 478, 513, 530, 530, 657], "highest_longitudinal_frequency_at_gamma_cm-1": 661, "frequencies_at_zone_boundary_cm-1": {"q = (0, 1/2, 1)": [62, 79, 86, 94, 118, 143, 168, 190, 194, 204, 241, 252, 266, 277, 295, 312, 327, 332, 352, 370, 382, 407, 436, 473, 490, 502, 518, 540, 599, 630], "q = (1/2, 0, 1/2)": [64, 76, 79, 95, 112, 121, 190, 196, 215, 224, 249, 256, 266, 270, 280, 293, 309, 334, 354, 361, 386, 401, 436, 456, 476, 480, 530, 538, 628, 651], "q = (0, 0, 3/2)": [68, 68, 95, 114, 116, 116, 199, 199, 229, 241, 242, 242, 277, 277, 293, 293, 313, 332, 367, 367, 391, 391, 477, 477, 481, 492, 492, 505, 608, 654]}, "dispersion_cm-1": {"(ζ, 0, 0)": {"ζ = 0": [0, 0, 0, 117, 127, 133, 190, 197, 204, 244, 245, 275, 275, 284, 287, 302, 313, 318, 322, 353, 406, 413, 421, 442, 478, 495, 513, 530, 601, 657], "ζ = 3/4*": [62, 73, 89, 113, 118, 128, 182, 203, 222, 226, 239, 251, 272, 281, 286, 300, 303, 329, 351, 364, 396, 406, 441, 462, 479, 499, 518, 528, 604, 649], "ζ = 3/2": [62, 79, 86, 94, 118, 143, 168, 190, 194, 204, 241, 252, 266, 277, 295, 312, 327, 332, 352, 370, 382, 407, 436, 473, 490, 502, 518, 540, 599, 630]}, "(ζ, ζ, 0)": {"ζ = 0": [0, 0, 0, 117, 127, 133, 190, 197, 204, 244, 245, 275, 275, 284, 287, 302, 313, 318, 322, 353, 406, 413, 421, 442, 478, 495, 513, 530, 601, 657], "ζ = 1/3*": [67, 81, 86, 99, 116, 123, 184, 195, 202, 222, 247, 251, 260, 280, 297, 304, 316, 333, 350, 362, 380, 397, 436, 450, 482, 495, 532, 541, 626, 631], "ζ = 1/2": [62, 79, 86, 94, 118, 143, 168, 190, 194, 204, 241, 252, 266, 277, 295, 312, 327, 332, 352, 370, 382, 407, 436, 473, 490, 502, 518, 540, 599, 630]}, "(0, 0, ζ)": {"ζ = 0": [0, 0, 0, 117, 117, 129, 197, 197, 202, 244, 244, 275, 275, 287, 287, 296, 312, 322, 322, 347, 413, 413, 442, 442, 452, 479, 530, 530, 575, 661], "ζ = 3/4*": [47, 54, 83, 106, 122, 130, 182, 201, 209, 243, 245, 269, 273, 273, 293, 298, 312, 335, 339, 343, 405, 411, 452, 454, 466, 493, 514, 521, 590, 659], "ζ = 3/2": [68, 68, 95, 114, 116, 116, 199, 199, 229, 241, 242, 242, 277, 277, 293, 293, 313, 332, 367, 367, 391, 391, 477, 477, 481, 492, 492, 505, 608, 654]}}, "density_of_states": {"bin_width_cm-1": 40, "percent_of_modes": [0, 6, 10, 4, 6, 9, 10, 11, 8, 6, 5, 5, 6, 6, 1, 4, 2]}, "mean_frequency_cm-1": 311, "mean_frequency_by_element_cm-1": {"Y": 169, "Bi": 101, "Fe": 251, "O": 390}, "debye_temperature_of_the_mean_frequency_K": 597, "widest_gap_cm-1": 34, "branch_groups": [{"branches": 6, "range_cm-1": [0, 143], "kinetic_energy_percent": {"Bi": 45, "Y": 30, "Fe": 13, "O": 12}}, {"branches": 22, "range_cm-1": [166, 541], "kinetic_energy_percent": {"O": 70, "Fe": 23}}, {"branches": 2, "range_cm-1": [575, 661], "kinetic_energy_percent": {"O": 94}}], "zero_point_energy_meV_per_atom": 57.9, "vibrational_free_energy_meV_per_atom": {"50 K": 58, "100 K": 56, "200 K": 46, "298 K": 27, "600 K": -67, "1000 K": -248}, "vibrational_entropy_J_per_K_mol_atoms": {"50 K": 1.6, "100 K": 5.5, "200 K": 14.2, "298 K": 21.6, "600 K": 37.1, "1000 K": 49.4}, "isochoric_heat_capacity_J_per_K_mol_atoms": {"50 K": 3.3, "100 K": 8.6, "200 K": 16.5, "298 K": 20.2, "600 K": 23.6, "1000 K": 24.4}, "isochoric_specific_heat_at_298_K_J_per_g_K": 0.4, "mean_on_site_force_constant_N_per_m": {"Y": 192, "Bi": 179, "Fe": 241, "O": 161}, "rms_displacement_along_one_axis_at_298_K_Å": {"Y": 0.077, "Bi": 0.077, "Fe": 0.069, "O": 0.084}, "rms_displacement_along_one_axis_at_0_K_Å": {"Y": 0.038, "Bi": 0.031, "Fe": 0.039, "O": 0.057}, "rms_displacement_by_axis_at_298_K_Å": {"Y": {"c": 0.085, "perpendicular to c": 0.073}, "Bi": {"c": 0.075, "perpendicular to c": 0.078}, "Fe": {"c": 0.073, "perpendicular to c": 0.067}, "O": {"c": 0.09, "perpendicular to c": 0.081}}}, "structure": {"cell": {"a": 5.507, "c": 13.753}, "sites": [["Y", "3a", 0, 0, 0], ["Bi", "3a", 0, 0, 0.5004], ["Fe", "3a", 0, 0, 0.224], ["Fe", "3a", 0, 0, 0.7265], ["O", "9b", 0.076, 0.3515, 0.292], ["O", "9b", 0.0971, 0.7487, 0.7939]], "relaxed_in": "r²SCAN+U (U = 2.5 eV on Fe)", "starting_structure": "a calculated one from the Open Quantum Materials Database"}, "ground_state": {"method": "r²SCAN+U", "program": "dft", "energy_above_hull_meV_per_atom": 41, "magnetic_order": "ferrimagnetic"}, "notes_on_the_results": {"notes": ["The zone's boundary is listed only where a wave doubles the cell. The softest mode there has 68% of its kinetic energy on Bi, 11% on Y, 10% on Fe and 10% on O. Bi moves furthest.", "The remaining notes are on the crystal's structure and ground state.", "Its opposed Fe moments are equal, as in an antiferromagnet, and it counts as ferrimagnetic only because no symmetry relates their sites."]}, "run_times": {"this_property": ["r²SCAN+U single point (10 atoms, 6×6×6 k-mesh, spin-polarised): 26 s on 4 vCPUs (AMD EPYC).", "r²SCAN+U single point, 92 runs (spin-polarised): from 12 s (10 atoms, 6×6×6 k-mesh) to 83 s (20 atoms, 108 k-points) on 16 vCPUs, summing to 43 min.", "PBEsol+U single point, 2 runs (10 atoms, spin-polarised): 7 s (4×4×4 k-mesh) and 19 s (7×7×7 k-mesh) on 4 vCPUs (Intel Xeon).", "PBEsol+U relaxation (10 atoms, 4×4×4 k-mesh, spin-polarised, 7 steps): 19 s on 4 vCPUs (Intel Xeon).", "PBEsol+U single point with band energies (10 atoms, 7×7×7 k-mesh, bands at 91 k-points, spin-polarised): 33 s on 16 vCPUs (Intel Xeon).", "PBEsol+U single point with band energies (10 atoms, 7×7×7 k-mesh, bands at 60 k-points, spin-polarised): 26 s on 4 vCPUs (Intel Xeon).", "PBEsol+U DFPT permittivity and Born charges with their ground state (10 atoms, 5×5×5 k-mesh, further k-points of its own for the field's response, spin-polarised): 18 s on 16 vCPUs (AMD EPYC).", "phonopy, phonon spectrum and thermal properties from given force constants (10 atoms): 5 s on 4 vCPUs (AMD EPYC).", "phonopy, phonon density of states from given force constants (10 atoms): 3 s on 4 vCPUs (AMD EPYC).", "phonopy, phonon dispersion from given force constants (10 atoms): 1 s on 4 vCPUs (AMD EPYC).", "Together these used 12 vCPU-hours."]}}